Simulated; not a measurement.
{"formula": "Ag2CdSiSe3S", "space_group": "Cm", "property": "surface energy and band edges", "of": {"face": "(1 1 0)", "terminations": ["half a plane of Cd, with Se at 0.90 Å beneath it as cut", "half a plane of Cd, with Se at 0.82 Å beneath it as cut"]}, "method": {"name": "r²SCAN+rVV10 on a slab", "program": "dft"}, "notes": ["The cut leaves half of one plane on each side, and a face that ends in a whole plane can have very different values.", "The cut breaks 5.3 Ag–Se (2.62 to 2.65 Å), 4.0 Cd–Se (2.66 Å) and 1.3 Cd–S (2.60 Å) bonds per nm², for the two new faces together.", "The slab's two sides differ, so its energy and stress are their means, and any pair of numbers is in the order of the terminations.", "The slab is bare and stoichiometric. A learned potential (PET-OMat) chose its cut and starting positions, from which r²SCAN+rVV10 relaxed it, with its middle held.", "The remaining notes are on the crystal's structure and ground state.", "r²SCAN+rVV10 puts Cu's and Ag's filled d levels too high, so such a compound's gap is typically 0.6 to 1.1 eV too narrow, and can close."], "caution": "Some of these results are doubtful; see the notes after them.", "values": {"mean_surface_energy_J_per_m2": null, "ionisation_energy_eV": null, "electron_affinity_eV": null}, "structure": {"cell": {"a": 8.05, "b": 8.149, "c": 7.134, "beta": 123.69}, "sites": [["Ag", "4b", 0, 0.2303, 0], ["Cd", "2a", 0.5122, 0, 0.4839], ["Si", "2a", 1.0114, 0, 0.4836], ["Se", "2a", 0.6703, 0, 0.2408], ["Se", "4b", 0.1157, 0.2221, 0.7178], ["S", "2a", 0.1257, 0, 0.2758]], "relaxed_in": "r²SCAN+rVV10", "starting_structure": "a calculated one from the Open Quantum Materials Database", "slab": {"atoms": 64, "thickness_A": 20.7, "surface_cell": {"a": 7.13, "b": 10.88, "gamma": 104.2}}}, "ground_state": {"method": "r²SCAN+rVV10", "program": "dft", "energy_above_hull_meV_per_atom": 43, "magnetic_order": "none"}, "notes_on_the_results": {"notes": ["More than 3.5 Å below the face, neighbouring atoms move 0.5 Å against each other as the slab relaxes, so it may no longer be a piece of this crystal. So its figures are unreliable, and none is given as a value."], "on_the_method": {"known_error": "None applies, since it gives no value."}}, "run_times": {"this_property": ["The learned potential PET-OMat, first guess at the structure, which DFT may not use (8 atoms): 9 s on 4 vCPUs (Intel Xeon).", "The learned potential PET-OMat, screening and relaxations of candidate slabs, 3 runs (at most 128 atoms): from 47 s (1 face) to 2.9 min (13 faces) on 16 vCPUs, summing to 4.9 min.", "r²SCAN+rVV10 single point, 11 runs: from 21 s (24 atoms, 9 k-points, cell with vacuum) to 4.4 min (64 atoms, 40 k-points, cell with vacuum) on 16 vCPUs (AMD EPYC), summing to 15 min.", "r²SCAN+rVV10 single point, 2 runs (8 atoms): 22 s (150 k-points) and 28 s (144 k-points) on 4 vCPUs (AMD EPYC).", "r²SCAN+rVV10 relaxation in a fixed cell, 5 runs (cell with vacuum): from 45 s (24 atoms, 16 k-points, 5 steps) to 3.9 min (64 atoms, 12 k-points, 8 steps) on 16 vCPUs (AMD EPYC), summing to 9.3 min.", "r²SCAN+rVV10 single point with band energies, 2 runs (cell with vacuum): 2.1 min (32 atoms, 25 k-points, bands at 38 k-points) and 3.1 min (64 atoms, 12 k-points, bands at 17 k-points) on 16 vCPUs (AMD EPYC).", "r²SCAN+rVV10 single point with band energies, 2 runs (8 atoms, bands at 1 k-point): 15 s (75 k-points) and 17 s (100 k-points) on 4 vCPUs (AMD EPYC).", "HSE06 single point with band energies (8 atoms, 75 k-points, bands at 2 k-points): 45 s on 16 vCPUs (AMD EPYC).", "HSE06 single point (24 atoms, 9 k-points, cell with vacuum): 14 min on 16 vCPUs (AMD EPYC).", "Together these used 13 vCPU-hours.", "These runs were for 3 cuts of its faces together."]}}